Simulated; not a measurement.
{"formula": "Ir", "space_group": "Fm-3m", "property": "the elastic constants, and the bulk, shear and Young's moduli", "method": {"name": "small strains, starting from the crystal as relaxed in vdW-DF2", "program": "VASP 6.6.1", "run_in": "vdW-DF2", "as_run": ["VASP strained the relaxed crystal, in vdW-DF2."], "in_general": "The cell is strained slightly along each independent direction, its atoms are relaxed, and the elastic constants are read from the stresses, in the ground state's own method and magnetic order. The moduli are Hill's means for a dense polycrystal at 0 K. They say how a perfect crystal gives at first, and nothing of when it yields or breaks. Our DFT code, VASP or ABINIT gives the forces and stresses, and our own scripts fit the constants to them. Outside our DFT code they also relax the atoms, and they correct VASP's stress for its cutoff."}, "notes": ["VASP strained the relaxed crystal, in vdW-DF2."], "structure": {"cell": {"a": 3.983}, "sites": [["Ir", "4a", 0, 0, 0]], "relaxed_in": "vdW-DF2", "starting_structure": "a measured one from the Crystallography Open Database"}, "values": {"bulk_modulus_in_GPa": 263, "shear_modulus_in_GPa": 165, "Young's_modulus_in_GPa": 409}, "notes_on_the_results": {"notes": ["Elastic constants in GPa (atoms relaxed under strains of about 2%): C₁₁ = 443, C₁₂ = 173, C₄₄ = 188.", "A polycrystal, by Hill's mean: bulk modulus 263 GPa, shear modulus 165 GPa, Young's modulus 409 GPa, Poisson's ratio 0.24."]}, "run_times": {"this_calculation": ["The learned potential PET-OMat, finite-difference Hessian to precondition DFT's relaxation, 2 runs (1 atom): 1 s each on 4 vCPUs (AMD EPYC).", "VASP, vdW-DF2 relaxation in a fixed cell for the elastic constants, 2 runs (1 atom, 29×29×29 k-mesh, 1 step): 88 to 96 s each on 16 vCPUs.", "Together these used 49 vCPU-minutes."]}}